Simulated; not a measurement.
{"material": "amorphous Si₆₄Ge₃₆ oxide", "family": "silicate glasses and oxynitrides", "design": {"base": "Si", "second": "Ge", "second_percent": 36, "third": null, "third_percent": 0, "fourth": null, "fourth_percent": 0, "nitrogen": 0}, "nominal_atomic_percent": {"Ge": 12.0, "O": 66.67, "Si": 21.33}, "method": "One cell of this glass, which learned potentials quenched from the melt and DFT then relaxed. One cell's values scatter about the glass's. Springs kept the hot anions from pairing. So fast a quench leaves more disorder than a real glass has, and the composition may really crystallise or unmix. VASP then calculated the cells in r²SCAN+rVV10 at one k-point, without spin. A cell counts as relaxed if no force is over 0.15 eV/Å. A learned potential proposes how the ions follow a strain or a field, and directions in which it slides are pinned. That can leave one cell's modulus a fifth too high. The moduli are Voigt's averages, an upper bound. Neighbours are counted within 1.32 times the cation's usual distance to its three nearest anions, and their means are over the cations. The mean bond length averages each kind of bond's median. The formation energy is from the elements' crystals and molecules, whose runs had their own cutoff and k-meshes, with no correction. The electrons' responses are plain r²SCAN's. The spectrum is of independent electrons on a finer mesh, with the empty bands raised by HSE06's shift. Tauc's line is fitted where α is 30,000 to 200,000 per cm, and no gap is given where it ends well below the cells' lowest transitions. The index is at 633 nm, from ε∞ in a finite field, with that spectrum's dispersion.", "check_against_measurements": {"summary": "Against measurements on dense films and bulk glasses of oxides and oxynitrides, this method's mean error, and its root-mean-square error in a change, were: density 1% low and 5% (45 cases); Young's modulus 18% low and 21% (29 cases); index 1% high and 3% (34 cases); dielectric constant κ 3% low and 37% (76 cases); Tauc gap 13% low and 23% (31 cases, and 1 with no value). Over amorphous materials of all sorts, they were 1% high and 2% for 50 bond lengths, and 1% high and 13% for 53 coordination numbers. No formation energy or thermal conductivity was compared.", "properties": {"density": {"bar": "met", "least_change_taken_as_resolved": "12%"}, "Young's modulus": {"bar": "missed, with an error in a change of 21% (23% among films), against a bar of 11% and 64% for predicting no change", "least_change_taken_as_resolved": "26%"}, "refractive index": {"bar": "missed, with an error in a change of 4.1% among films, against a bar of 3.5% and 19% for predicting no change", "least_change_taken_as_resolved": "7%"}, "dielectric constant κ": {"bar": "missed, with an error in a change of 37% (45% among films), against a bar of 15% and 90% for predicting no change", "least_change_taken_as_resolved": "45%"}, "Tauc gap": {"bar": "missed, with an error in a change of 23%, against a bar of 9% and 39% for predicting no change", "least_change_taken_as_resolved": "26%"}, "mean bond length": {"bar": "missed, with an error in a change of 2.7% among films, against a bar of 2% and 22% for predicting no change", "least_change_taken_as_resolved": "4%"}, "mean coordination number": {"bar": "missed, with an error in a change of 13% (15% among films), against a bar of 10% and 69% for predicting no change", "least_change_taken_as_resolved": "17%"}}}, "atoms_in_the_cell": {"Ge": 12, "O": 66, "Si": 21}, "density_g_per_cm3": 2.876, "youngs_modulus_gpa": 68.609, "mean_coordination": 4.0, "mean_bond_length_angstrom": 1.664, "formation_energy_ev_per_atom": -2.544, "static_dielectric_constant": 4.505, "refractive_index": 1.537, "tauc_gap_ev": 5.931, "bulk_modulus_gpa": 41.068, "shear_modulus_gpa": 28.082, "electronic_dielectric_constant": 2.332, "hse06_gap_between_levels_at_gamma_ev": 6.171, "failures": [], "structure_from_the_learned_potential": {"cubic_cell_side_angstrom": 11.357, "positions_angstrom": {"Ge": [[4.205, 4.271, 6.018], [6.212, 0.535, 5.778], [7.626, 9.485, 3.082], [9.604, 3.747, 8.398], [5.47, 8.756, 5.433], [7.59, 4.541, 3.539], [1.436, 11.175, 11.311], [2.67, 8.918, 1.85], [4.227, 6.754, 0.339], [10.478, 5.628, 2.919], [5.534, 9.538, 0.941], [3.345, 2.077, 1.463]], "O": [[4.141, 9.859, 1.939], [3.058, 7.222, 1.588], [0.513, 4.529, 11.351], [9.063, 4.65, 2.618], [5.61, 7.829, 0.531], [1.735, 9.545, 0.517], [8.305, 2.938, 9.222], [7.793, 1.105, 6.177], [2.7, 0.943, 0.318], [10.893, 8.646, 4.665], [6.272, 0.157, 8.689], [6.009, 7.388, 6.351], [10.512, 6.078, 4.595], [3.882, 3.002, 4.874], [3.128, 1.318, 3.01], [4.844, 5.136, 0.401], [5.217, 1.53, 6.834], [10.43, 7.262, 6.899], [2.865, 0.499, 5.451], [0.239, 2.433, 1.626], [11.14, 0.308, 0.242], [1.407, 7.165, 5.656], [10.599, 9.754, 8.964], [1.762, 9.16, 3.313], [6.228, 4.321, 2.502], [8.757, 7.899, 8.803], [1.24, 10.469, 7.177], [2.242, 3.406, 9.759], [10.576, 6.809, 1.645], [8.063, 6.039, 6.952], [8.155, 10.181, 9.931], [11.267, 11.082, 3.891], [3.411, 6.996, 10.179], [6.062, 10.199, 6.208], [5.878, 4.684, 6.341], [3.735, 11.013, 7.835], [9.395, 3.256, 6.737], [9.817, 1.617, 4.733], [2.549, 3.621, 1.436], [7.076, 3.685, 0.078], [6.919, 10.28, 1.702], [1.269, 5.783, 9.139], [10.777, 9.373, 2.096], [9.69, 8.525, 11.208], [5.325, 0.802, 4.294], [4.973, 2.513, 1.053], [1.497, 10.983, 9.603], [2.088, 1.687, 7.638], [5.573, 10.416, 10.807], [11.208, 3.403, 8.984], [7.705, 3.199, 4.638], [8.58, 10.624, 4.02], [3.556, 5.73, 5.309], [9.46, 2.438, 0.133], [3.451, 3.948, 7.546], [9.672, 5.456, 8.763], [0.594, 4.77, 2.674], [7.254, 5.976, 4.463], [3.746, 8.422, 5.396], [4.24, 1.912, 9.166], [6.254, 8.751, 3.868], [1.459, 8.392, 8.935], [9.515, 0.898, 2.224], [3.145, 6.963, 7.597], [7.301, 1.114, 10.889], [8.501, 8.172, 2.33]], "Si": [[5.765, 3.934, 0.998], [9.856, 8.232, 1.423], [2.987, 2.731, 8.51], [0.962, 3.861, 1.403], [8.017, 2.55, 10.77], [6.766, 6.008, 6.014], [6.87, 11.121, 10.13], [4.869, 0.758, 8.225], [0.204, 9.545, 3.505], [9.326, 9.097, 9.731], [2.435, 0.221, 7.001], [2.317, 7.022, 8.987], [11.175, 7.275, 5.47], [10.415, 1.516, 1.039], [8.676, 2.347, 5.612], [0.917, 4.339, 9.792], [0.835, 9.853, 8.657], [2.982, 7.085, 5.993], [9.786, 0.367, 3.723], [9.227, 6.701, 7.836], [3.799, 1.425, 4.474]]}}, "structure_relaxed_by_dft": {"cubic_cell_side_angstrom": 11.327, "positions_angstrom": {"Ge": [[4.188, 4.248, 5.996], [6.21, 0.544, 5.751], [7.617, 9.465, 3.076], [9.58, 3.742, 8.385], [5.451, 8.738, 5.414], [7.549, 4.542, 3.533], [1.436, 11.132, 11.269], [2.661, 8.89, 1.862], [4.216, 6.734, 0.344], [10.445, 5.61, 2.913], [5.516, 9.529, 0.948], [3.341, 2.06, 1.442]], "O": [[4.121, 9.853, 1.949], [3.048, 7.19, 1.601], [0.51, 4.518, 0.011], [9.02, 4.649, 2.601], [5.594, 7.817, 0.538], [1.727, 9.505, 0.52], [8.269, 2.944, 9.194], [7.789, 1.11, 6.171], [2.699, 0.939, 0.283], [10.85, 8.628, 4.666], [6.271, 0.154, 8.654], [5.986, 7.379, 6.352], [10.459, 6.059, 4.592], [3.863, 2.99, 4.839], [3.114, 1.293, 2.982], [4.832, 5.117, 0.379], [5.207, 1.538, 6.804], [10.398, 7.243, 6.899], [2.868, 0.481, 5.423], [0.26, 2.402, 1.619], [11.107, 0.295, 0.213], [1.391, 7.129, 5.639], [10.563, 9.741, 8.927], [1.759, 9.131, 3.329], [6.178, 4.321, 2.51], [8.715, 7.889, 8.791], [1.232, 10.43, 7.133], [2.238, 3.381, 9.753], [10.581, 6.798, 1.648], [8.038, 6.013, 6.955], [8.137, 10.167, 9.939], [11.25, 11.072, 3.896], [3.398, 6.994, 10.158], [6.058, 10.179, 6.184], [5.859, 4.666, 6.333], [3.737, 10.974, 7.798], [9.382, 3.271, 6.718], [9.794, 1.649, 4.703], [2.559, 3.615, 1.443], [7.077, 3.695, 0.1], [6.911, 10.27, 1.7], [1.273, 5.756, 9.112], [10.756, 9.366, 2.1], [9.695, 8.507, 11.176], [5.325, 0.802, 4.262], [4.97, 2.495, 1.035], [1.51, 10.936, 9.561], [2.08, 1.669, 7.618], [5.544, 10.402, 10.778], [11.182, 3.387, 8.966], [7.665, 3.199, 4.634], [8.563, 10.608, 4.025], [3.554, 5.712, 5.276], [9.448, 2.436, 0.122], [3.428, 3.935, 7.525], [9.651, 5.447, 8.77], [0.587, 4.736, 2.694], [7.227, 5.978, 4.462], [3.726, 8.402, 5.366], [4.236, 1.899, 9.141], [6.242, 8.717, 3.851], [1.437, 8.356, 8.894], [9.492, 0.88, 2.206], [3.146, 6.941, 7.57], [7.266, 1.129, 10.865], [8.49, 8.148, 2.322]], "Si": [[5.748, 3.924, 0.997], [9.85, 8.216, 1.42], [2.978, 2.716, 8.493], [0.969, 3.841, 1.416], [7.996, 2.555, 10.747], [6.741, 5.996, 6.016], [6.848, 11.102, 10.108], [4.867, 0.753, 8.193], [0.203, 9.531, 3.516], [9.301, 9.085, 9.711], [2.431, 0.209, 6.969], [2.315, 7.0, 8.957], [11.131, 7.252, 5.465], [10.394, 1.502, 1.024], [8.657, 2.36, 5.6], [0.918, 4.322, 9.781], [0.827, 9.82, 8.615], [2.969, 7.062, 5.965], [9.765, 0.38, 3.716], [9.196, 6.686, 7.838], [3.791, 1.41, 4.443]]}}, "run_times": ["melt and quench on the learned potential PET-MAD-S 1.6 (with VASP's single points, to correct its pressure), 4 runs (99 atoms): 6,201 to 7,591 s each on 4 vCPUs (AMD EPYC).", "r²SCAN+rVV10 relaxation in VASP, 6 runs (99 to 102 atoms): 519 to 1,653 s each on 16 vCPUs (AMD EPYC, Intel Xeon).", "r²SCAN response to a field in VASP, 4 runs (99 to 102 atoms): 1,410 to 2,679 s each on 16 vCPUs (AMD EPYC).", "r²SCAN+rVV10 force constants in VASP, 4 runs (99 to 102 atoms): 1,139 to 3,195 s each on 16 vCPUs (AMD EPYC, Intel Xeon).", "r²SCAN+rVV10 elastic constants in VASP, 6 runs (99 to 102 atoms): 1,441 to 4,283 s each on 16 vCPUs (AMD EPYC, Intel Xeon).", "HSE06 levels in VASP, 4 runs (99 to 102 atoms): 247 to 324 s each on 16 vCPUs (AMD EPYC).", "r²SCAN optical spectrum in VASP, 4 runs (99 to 102 atoms): 504 to 1,074 s each on 16 vCPUs (AMD EPYC).", "melt and quench on the learned potential PET-MAD-S 1.6, 2 runs (102 atoms): 4,844 to 5,424 s each on 4 vCPUs (Intel Xeon)."]}